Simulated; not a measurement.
{"title": "B₂H₆(g) → BH₃* + BH₃(g), at the two atoms of one dimer (bare Ge and bare B) on otherwise H-covered Ge(001)-2×1", "sort": "dissociative adsorption", "process": "epitaxy on Ge from the vapour, or its doping, pretreatment or contamination", "equation": "B₂H₆(g) → BH₃* + BH₃(g)", "surface": "H-covered Ge(001)-2×1: rows of dimers, eight to a cell. Each dangling bond bears H, except at the reacting site. The site is the two atoms of one dimer (Ge and B), which are bare. What it costs to uncover a site isn't counted. In the equation, * marks a group on the surface.", "molecules": ["diborane"], "series": [{"series": "dissociative adsorption, as the site's atoms change (reaction: B₂H₆(g) → BH₃* + BH₃(g); crystal: Ge; face: (001)-2×1; cover of the other sites: H; site: the two atoms of one dimer)", "what_changes": "the site's atoms", "here": "at the two atoms of one dimer (bare Ge and bare B)"}, {"series": "dissociative adsorption, as the reaction changes (crystal: Ge; face: (001)-2×1; cover of the other sites: H; at the two atoms of one dimer (bare Ge and bare B))", "what_changes": "the reaction", "here": "B₂H₆(g) → BH₃* + BH₃(g)"}], "method": {"slab": "The slab has 7 atomic layers, and was built at the bulk's r²SCAN+rVV10 lattice constants. Its lowest two layers are held, as is the underside's ending of H. The top's reconstruction and cover were chosen, and weren't tested against others. For this record DFT relaxed all but the 64 held atoms of the slab's 158 (BGe₁₁₁H₄₆), in a periodic cell of 16.00 by 16.00 Å at 90° (2.56 nm²) that is 27.5 Å high.", "dft": "Plane-wave PAW DFT in our DFT code, with a cutoff of 510 eV (around which the plane waves fade out), the single k-point (0.25, 0.25), Gaussian smearing of 0.02 eV and a dipole correction. Each gas is one molecule in a box, at the same cutoff. Structures were converged on r²SCAN+rVV10's own forces, to 0.03 eV/Å unless a doubt says otherwise, by our optimiser, in which a learned potential only chooses the next point. Each energy is then a single point with a search for lower electronic states, magnetic ones included. The values in HSE06-D3(BJ), rev-vdW-DF2 and RPBE are such single points on r²SCAN+rVV10's structures, and not those methods' own minima or saddles. RPBE has no dispersion term, so can put a state that dispersion binds, as it does a large adsorbed molecule, far too high.", "search": "Paths were searched with the potential PET-MAD (PET-MAD-S 1.6, learned from r²SCAN without spin), with D3(BJ) added. From 2 choices of reacting atoms it relaxed 80 poses with the bonds half made, tried to climb from 16 of them to saddles, and drove the bonds from 10 other starts, and found 4 paths, repeats included. The choices were of these sorts: one BH₃ stays on the Ge atom; one BH₃ stays on the B atom. 3 of the lowest paths were then tried in DFT. The record gives one that runs downhill from the gas if there is one, and otherwise the lowest, preferring those without side reactions. A lower path, or another reaction altogether, may exist. Any barrier between the gas and the path's start wasn't searched for in DFT.", "zero_point_terms": "They are harmonic, from the vibrations of 12 atoms at and around the reacting bonds, with all the others held. Each is for r²SCAN+rVV10's own states, and needn't suit a method whose value is between others."}, "known_errors": ["This sort of step missed our check against measurements. Against 3 measured activation energies of hydrides' and HCl's sticking on Si(001) and Ge(001), with zero-point terms added and the lowest of our mechanisms for each, r²SCAN+rVV10 was off by 0.33 eV on average (98% of their mean size), and too low in each. On the same structures the error was 0.26 eV (77%) in HSE06-D3(BJ), 0.21 eV (62%) in rev-vdW-DF2, 0.19 eV (57%) in RPBE. An apparent activation energy of sticking is only a rough measure of the saddle's energy from the gas.", "In 94 random steps of this kind, a second search with two to four times the tries found a path more than 0.1 eV lower, or one with no barrier, in 6, where barriers averaged 1.0 eV. Six slower ones hadn't ended, and neither search can find a mechanism that wasn't among its routes.", "On our structures, mostly of non-metals, VASP's single points repeated 133 of r²SCAN+rVV10's barriers to 0.008 eV on average (1% of their mean size), and 159 reaction energies to 0.012 eV (1%). A finer k-mesh moved such values by under 0.01 eV on average (under 1%), and by 0.17 eV at most.", "Energies are electronic ones, extrapolated to no smearing, with no zero-point, thermal or entropy terms and no spin–orbit coupling. They hold for this slab and coverage, and the slab's size wasn't varied for this case."], "doubts": ["Some of these results are doubtful; see the notes after them."], "reacting_bonds": {"site_and_mechanism": "one BH₃ stays on the B atom", "bonds_to_form": ["B159–B12"], "bonds_to_break": ["B159–B160", "B159–H161", "B160–H162"], "bonds_free_to_break_or_stay": ["B159–H164"]}, "outcome": "No saddle was found. The atoms were dragged into the product's bonding, and fell out of it when they were let go. So as far as it was followed, the step needs only the rise to the products apart. The rest of the way to the gas wasn't calculated.", "values": [{"quantity": "rise with no saddle", "definition": "The energy of the products apart less that of the path's start. r²SCAN+rVV10 found no saddle on the way. The other methods didn't test for one.", "eV": {"r²SCAN+rVV10": 0.61, "HSE06-D3(BJ)": 0.66, "rev-vdW-DF2": 0.58, "RPBE": 0.33}, "agreement": "The slab's 3 methods with dispersion span 0.08 eV, or 13% of r²SCAN+rVV10's value.", "zero_point_term_to_add_eV": {"r²SCAN+rVV10": -0.13}}, {"quantity": "reaction energy", "definition": "The energy of the products apart less that of the reactants apart. It's negative where the step releases energy. The surface after was relaxed from this path's end, and may not be in its lowest form.", "eV": {"r²SCAN+rVV10": 0.07, "HSE06-D3(BJ)": 0.03, "rev-vdW-DF2": 0.1, "RPBE": 0.31}, "agreement": "The slab's 3 methods with dispersion agree on the sign, and span 0.07 eV. RPBE, without dispersion, has the same sign as r²SCAN+rVV10.", "zero_point_term_to_add_eV": {"r²SCAN+rVV10": -0.15}}], "notes": ["A separate search over sites and conformers found no product of this equation alone that lies more than 0.05 eV below this path's."], "states": {"about": "All of these are r²SCAN+rVV10's, unless a key names another method. An atom's number is its place in the cell, and a bonded neighbour is any atom within about 1.3 times the sum of the covalent radii, which at a saddle can be a mere contact. Energies count from the surface before the step, with any arriving gas far away. Stiff vibrations are the harmonic ones above 1300 cm⁻¹, of the atoms around the reacting bonds alone. Bader's charges are left out where their basins were doubtful, and on a slab with covalent bonds between like atoms, where their signs can mislead. Löwdin's are on another scale, and are too positive by the electrons that their orbitals miss, as their mean shows. Atoms' moments are Hirshfeld's. A slab's gap and edges are those of the whole thin slab at its k-points, surface states and underside included, so they aren't the material's own. Those points omit Γ, so they can overstate even the slab's gap, and serve only to compare states. Where a molecule has no bound empty level, its LUMO is a state of its box. The dipole is the whole cell's, and is positive where its positive end is on top.", "in_order": [{"state": "the surface before the step", "is": "a minimum", "bonded_neighbours_Å": {"B12": "Ge28 2.07, Ge24 2.07, Ge11 2.07"}, "loewdin_charges_e": {"B12": -0.38, "mean of all atoms": 0.03}, "moments_muB": {"cell": 1.0, "Ge11": 0.44, "B12": 0.14}, "gap_eV": {"r²SCAN+rVV10": 0.7, "HSE06-D3(BJ)": 0.99}, "band_edges_from_the_vacuum_eV": {"r²SCAN+rVV10": {"highest_filled": -4.89, "lowest_empty": -4.19}, "HSE06-D3(BJ)": {"highest_filled": -5.01, "lowest_empty": -4.02}}, "dipole_e_Å": 0.2}, {"state": "the arriving gas", "is": "a molecule of B₂H₆", "lengths_Å": {"B159–B160": 1.75, "B159–H161": 1.31, "B160–H162": 1.31, "B159–H164": 1.19}, "stiff_vibrations_per_cm": [1711, 1884, 2027, 2189, 2600, 2614, 2691, 2706], "bonded_neighbours_Å": {"B159": "H163 1.19, H164 1.19, H162 1.31, H161 1.31, B160 1.75", "B160": "H166 1.19, H165 1.19, H161 1.31, H162 1.31, B159 1.75", "H161": "B160 1.31, B159 1.31", "H162": "B159 1.31, B160 1.31"}, "loewdin_charges_e": {"B159": -0.15, "B160": -0.15, "H161": 0.21, "H162": 0.21, "mean of all atoms": 0.05}, "homo_lumo_gap_eV": {"r²SCAN+rVV10": 6.54, "HSE06-D3(BJ)": 7.48}}, {"state": "the path's start", "is": "a minimum", "energy_eV": -0.54, "lengths_Å": {"B159–B12": 1.84, "B159–B160": 2.12, "B159–H161": 2.33, "B160–H162": 1.38, "B159–H164": 1.34}, "stiff_vibrations_per_cm": [1595, 1624, 2036, 2116, 2490, 2556, 2612, 2649], "bonded_neighbours_Å": {"B12": "H164 1.30, B159 1.84, Ge24 2.11, Ge28 2.11, Ge11 2.34", "B159": "H163 1.19, H162 1.26, H164 1.34, B12 1.84, B160 2.12, Ge11 2.14", "B160": "H165 1.19, H161 1.20, H166 1.20, H162 1.38, B159 2.12", "H161": "B160 1.20", "H162": "B159 1.26, B160 1.38"}, "loewdin_charges_e": {"B12": -0.4, "B159": -0.2, "B160": -0.36, "H161": 0.06, "H162": 0.17, "mean of all atoms": 0.03}, "moments_muB": {"cell": 1.0, "Ge11": 0.35, "B12": 0.12}, "gap_eV": {"r²SCAN+rVV10": 0.59, "HSE06-D3(BJ)": 0.91}, "dipole_e_Å": -0.27, "other_bonds_since_the_reactants": "Ge11–B159 and B12–H164 formed"}, {"state": "the path's end", "is": "no minimum, but the point to which the atoms were dragged", "energy_eV": -0.03, "lengths_Å": {"B159–B12": 1.86, "B159–B160": 3.67, "B159–H161": 3.67, "B160–H162": 2.87, "B159–H164": 1.35}, "other_bonds_since_the_reactants": "Ge11–B159 and B12–H164 formed"}, {"state": "the surface after the step", "is": "a minimum", "lengths_Å": {"B159–B12": 1.86, "B159–H164": 1.35}, "stiff_vibrations_per_cm": [1610, 2015, 2528, 2615], "bonded_neighbours_Å": {"B12": "H164 1.29, B159 1.86, Ge28 2.11, Ge24 2.11, Ge11 2.35", "B159": "H163 1.20, H162 1.20, H164 1.35, B12 1.86, Ge11 2.12", "H162": "B159 1.20"}, "loewdin_charges_e": {"B12": -0.38, "B159": -0.36, "H162": 0.08, "mean of all atoms": 0.03}, "moments_muB": {"cell": 1.0, "Ge11": 0.37, "B12": 0.13}, "gap_eV": {"r²SCAN+rVV10": 0.65, "HSE06-D3(BJ)": 0.98}, "band_edges_from_the_vacuum_eV": {"r²SCAN+rVV10": {"highest_filled": -5.1, "lowest_empty": -4.45}, "HSE06-D3(BJ)": {"highest_filled": -5.26, "lowest_empty": -4.29}}, "dipole_e_Å": 0.11, "other_bonds_since_the_reactants": "Ge11–B159 and B12–H164 formed"}, {"state": "the leaving gas", "is": "a molecule of BH₃", "stiff_vibrations_per_cm": [2568, 2692, 2693], "bonded_neighbours_Å": {"B160": "H165 1.19, H161 1.19, H166 1.19", "H161": "B160 1.19"}, "loewdin_charges_e": {"B160": 0.02, "H161": 0.06, "mean of all atoms": 0.05}, "homo_lumo_gap_eV": {"r²SCAN+rVV10": 6.27, "HSE06-D3(BJ)": 7.17}}]}, "structures": {"about": "Positions in Å of the reacting groups and the atoms that hold them, with the vacuum along +z. The slab is periodic in its plane, so two bonded atoms may be printed a cell apart. The minima and saddles are r²SCAN+rVV10's.", "the path's start": "Ge11 8.91 8.01 15.09; B12 11.25 8.00 15.00; Ge24 11.84 6.18 14.12; Ge28 11.83 9.81 14.10; B159 10.39 8.10 16.63; B160 10.72 6.90 18.34; H161 11.83 7.36 18.31; H162 10.08 6.98 17.12; H163 10.26 9.15 17.17; H164 11.67 8.02 16.22; H165 9.94 7.39 19.11; H166 10.67 5.70 18.21", "the surface after the step": "Ge11 8.91 8.00 15.13; B12 11.26 8.00 15.01; Ge24 11.83 6.19 14.11; Ge28 11.84 9.81 14.11; B159 10.38 8.01 16.65; H162 10.28 6.97 17.24; H163 10.28 9.05 17.23; H164 11.67 8.00 16.24"}, "notes_on_the_results": {"doubts": ["The path's start is a minimum at -0.54 eV in r²SCAN+rVV10, in which B159–H161 parted already. No saddle was located for that, and the path covers only the way on from there."]}, "run_times": ["relaxations with the learned potential PET-MAD and D3(BJ) (158 atoms): 46 s on 8 vCPUs (Intel Xeon).", "search for the step's paths with the learned potential PET-MAD and D3(BJ) (166 atoms): 4,050 s on 16 vCPUs (Intel Xeon).", "r²SCAN+rVV10 relaxation in our DFT code, with the learned potential PET-MAD choosing the steps, 10 runs (158 to 166 atoms): 636 to 2,340 s each on 16 vCPUs (AMD EPYC, Intel Xeon).", "r²SCAN+rVV10 single point in our DFT code, with a search for lower electronic states, 12 runs (158 to 166 atoms): 475 to 1,761 s each on 16 vCPUs (AMD EPYC, Intel Xeon, Intel Xeon 6975P-C).", "r²SCAN+rVV10 relaxation of a molecule in our DFT code, with the learned potential PET-MAD choosing the steps, 2 runs (4 to 8 atoms): 18 s each on 8 vCPUs (AMD EPYC).", "r²SCAN+rVV10 single point of a molecule in our DFT code, with a search for lower electronic states, 2 runs (4 to 8 atoms): 19 to 22 s each on 8 vCPUs (AMD EPYC).", "r²SCAN+rVV10 search for saddles and their ends in our DFT code, with the learned potential PET-MAD choosing the steps (166 atoms): 10,064 s on 16 vCPUs (AMD EPYC).", "search for the lowest product with the learned potential PET-MAD and D3(BJ) (166 atoms): 310 s on 16 vCPUs (AMD EPYC).", "rev-vdW-DF2 single point of a molecule in our DFT code, with a search for lower electronic states, 2 runs (4 to 8 atoms): 9 to 17 s each on 8 vCPUs (AMD EPYC).", "RPBE single point of a molecule in our DFT code, with a search for lower electronic states, 2 runs (4 to 8 atoms): 6 to 9 s each on 8 vCPUs (AMD EPYC).", "HSE06-D3(BJ) single point of a molecule in our DFT code, with a search for lower electronic states, 2 runs (4 to 8 atoms): 10 to 13 s each on 8 vCPUs (AMD EPYC).", "rev-vdW-DF2 single point in our DFT code, with a search for lower electronic states (158 atoms): 467 s on 16 vCPUs (AMD EPYC).", "RPBE single point in our DFT code, with a search for lower electronic states (158 atoms): 360 s on 16 vCPUs (AMD EPYC).", "HSE06-D3(BJ) single point in our DFT code, with a search for lower electronic states (158 atoms): 43 s on one H100.", "rev-vdW-DF2 single points on 2 structures in our DFT code, with a search for lower electronic states (166 atoms): 498 s on 16 vCPUs (AMD EPYC).", "RPBE single points on 2 structures in our DFT code, with a search for lower electronic states (166 atoms): 546 s on 16 vCPUs (AMD EPYC).", "HSE06-D3(BJ) single points on 2 structures in our DFT code, with a search for lower electronic states (166 atoms): 85 s on one H100.", "r²SCAN+rVV10 force constants by finite differences in our DFT code, 3 runs (158 to 166 atoms): 3,345 to 9,314 s each on 16 vCPUs (AMD EPYC, Intel Xeon).", "r²SCAN+rVV10 force constants by finite differences in our DFT code, 2 runs (4 to 8 atoms): 59 to 83 s each on 8 vCPUs (AMD EPYC)."]}